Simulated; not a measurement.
{"material": "amorphous Nb₀.₈Hf₀.₂O₂.₄ on Ge", "family": "amorphous insulators on silicon, germanium and other cubic channels", "design": {"channel": "Ge", "host": "Nb", "guest": "Hf", "share": 0.2, "nitrogen": 0}, "what": "one periodic stack of amorphous Nb₀.₈Hf₀.₂O₂.₄ and Ge(001), with two interfaces", "formula": "Hf7Nb28Ge88O100", "method": "A stack is periodic, with two abrupt interfaces on Ge(001), and has no native oxide, interlayer, hydrogen or fixed charge. The insulator has just enough extra anions to take the electrons of the faces' cut bonds. The insulator was melted and quenched between the faces by the learned potential PET-MAD, with every mass set to 25 u, under restraints that keep the channel whole, its back bonds free of anions, the anions apart and the film unpolarised. Then r²SCAN relaxed it for up to about eight steps at one k-point, with the channel's inner planes held, and lined up the two sides by the potentials at their atoms. The insulator's edges are medians over 6 cells of the glass alone, which PET-MAD quenched and r²SCAN relaxed. They are from PBE0 with 1/ε∞ of exact exchange, in one snapshot of PET-MAD's zero-point and 300 K vibrations. The channel's edges are HSE06's at r²SCAN's lattice, with the valence edge raised as spin–orbit coupling raises r²SCAN's. The code is our DFT code, but for the channel's lattice and spin–orbit shift and the glass's ε∞, which are VASP's.", "check_against_measurements": {"summary": "This method failed its check, against internal photoemission from one group on 12 channels and photoemission from seven groups on silicon. Between channels, a change in the insulator's conduction edge over the channel's valence edge was 0.68 eV off (root mean square), where 0.5 was allowed and predicting no change gives 0.70. A change of insulator was 0.69 eV off for electrons, against 0.64, and 0.87 for holes, against 0.92. Without silica, both were about twice as far off as predicting no change. Against internal photoemission, the conduction edges of insulators other than silica lay 0.5 eV too low on silicon, on average, and 0.5 eV too high on germanium. Barriers for holes were 0.7 eV too high on average, and Al₂O₃'s and HfO₂'s on silicon 0.9 to 2.3 eV too high. Nine of the alloy channels weren't compared, SiGe among them. The channel's gap, which the barrier for electrons subtracts, is unchecked, as are the density, the permittivity and the bonds.", "properties": {}}, "caveats": ["The potential feels no long-range field, and it sets where the ions near the interface end up, and so the interface's dipole. Melting eight pairs again in r²SCAN moved their mean barriers by up to 0.7 eV, and the standard errors leave that out.", "A stack has a gap if r²SCAN gives it over 0.3 eV at its one k-point. The others are averaged in, and the mean is unsound if they are the majority.", "By our own rule, a cell is partly crystallised if its cations' strongest Bragg peak is over half a perfect crystal's. Glassy ones have 0.15 to 0.4 of it, and some lie between.", "The hybrid's gaps of these glasses can miss those of real films by about 2 eV either way. Silica's is 9.9 eV against a measured 8.9 (Afanas'ev and Stesmans, 2000)."], "this_stack": {"electron_barrier_ev": 0.926, "hole_barrier_ev": 3.593, "r2scan_gap_at_one_k_point_ev": 0.89}, "mean_of_all_stacks": {"electron_barrier_ev": 1.115, "hole_barrier_ev": 3.405, "percent_with_a_gap": 90.0}, "partly_crystallised": false, "strongest_bragg_peak_of_the_cations": 0.24, "mean_atom_of_the_channel_faces": {"bonds_to_insulator_anions": 2.188, "bonds_to_insulator_cations": 0.0, "bonds_along_the_face": 0.0, "share_with_under_four_bonds": 0.0}, "largest_force_left_ev_angstrom": 0.07, "quench_ps": 14.1, "structure_from_learned_potential": {"lattice_angstrom": [[11.361, 0.0, 0.0], [0.0, 11.361, 0.0], [0.0, 0.0, 38.047]], "sites_fractional": [["Ge", 0.0207, 0.0264, 0.3696], ["Ge", 0.2284, 0.2328, 0.3695], ["Ge", 0.9724, 0.4704, 0.3722], ["Ge", 0.2769, 0.7717, 0.3707], ["Ge", 0.4856, 0.9814, 0.3718], ["Ge", 0.7701, 0.2541, 0.3723], ["Ge", 0.5195, 0.5178, 0.3732], ["Ge", 0.7208, 0.7346, 0.3733], ["Ge", 0.1196, 0.3759, 0.3343], ["Ge", 0.3764, 0.1247, 0.3357], ["Ge", 0.1263, 0.8747, 0.3363], ["Ge", 0.3789, 0.6246, 0.3352], ["Ge", 0.6266, 0.3707, 0.3378], ["Ge", 0.8781, 0.1263, 0.3327], ["Ge", 0.6229, 0.8734, 0.3343], ["Ge", 0.8707, 0.6253, 0.3385], ["Ge", 0.0007, 0.2512, 0.2967], ["Ge", 0.2499, 0.9996, 0.2987], ["Ge", 0.9983, 0.7484, 0.3005], ["Ge", 0.25, 0.5007, 0.2993], ["Ge", 0.5007, 0.2511, 0.2996], ["Ge", 0.7499, 0.999, 0.2987], ["Ge", 0.4997, 0.7491, 0.2975], ["Ge", 0.749, 0.4997, 0.2998], ["Ge", 0.125, 0.125, 0.2613], ["Ge", 0.375, 0.375, 0.2613], ["Ge", 0.125, 0.625, 0.2613], ["Ge", 0.375, 0.875, 0.2613], ["Ge", 0.625, 0.125, 0.2613], ["Ge", 0.875, 0.375, 0.2613], ["Ge", 0.625, 0.625, 0.2613], ["Ge", 0.875, 0.875, 0.2613], ["Ge", 0.0, 0.0, 0.2239], ["Ge", 0.25, 0.25, 0.2239], ["Ge", 0.0, 0.5, 0.2239], ["Ge", 0.25, 0.75, 0.2239], ["Ge", 0.5, 0.0, 0.2239], ["Ge", 0.75, 0.25, 0.2239], ["Ge", 0.5, 0.5, 0.2239], ["Ge", 0.75, 0.75, 0.2239], ["Ge", 0.125, 0.375, 0.1866], ["Ge", 0.375, 0.125, 0.1866], ["Ge", 0.125, 0.875, 0.1866], ["Ge", 0.375, 0.625, 0.1866], ["Ge", 0.625, 0.375, 0.1866], ["Ge", 0.875, 0.125, 0.1866], ["Ge", 0.625, 0.875, 0.1866], ["Ge", 0.875, 0.625, 0.1866], ["Ge", 0.0, 0.25, 0.1493], ["Ge", 0.25, 0.0, 0.1493], ["Ge", 0.0, 0.75, 0.1493], ["Ge", 0.25, 0.5, 0.1493], ["Ge", 0.5, 0.25, 0.1493], ["Ge", 0.75, 0.0, 0.1493], ["Ge", 0.5, 0.75, 0.1493], ["Ge", 0.75, 0.5, 0.1493], ["Ge", 0.125, 0.125, 0.112], ["Ge", 0.375, 0.375, 0.112], ["Ge", 0.125, 0.625, 0.112], ["Ge", 0.375, 0.875, 0.112], ["Ge", 0.625, 0.125, 0.112], ["Ge", 0.875, 0.375, 0.112], ["Ge", 0.625, 0.625, 0.112], ["Ge", 0.875, 0.875, 0.112], ["Ge", 0.9983, 0.0033, 0.0735], ["Ge", 0.2482, 0.2529, 0.0747], ["Ge", 0.0045, 0.4994, 0.0722], ["Ge", 0.2438, 0.7557, 0.0739], ["Ge", 0.5019, 0.9999, 0.0752], ["Ge", 0.7514, 0.2515, 0.0736], ["Ge", 0.5022, 0.5034, 0.0728], ["Ge", 0.7528, 0.7449, 0.0726], ["Ge", 0.1281, 0.3691, 0.0343], ["Ge", 0.3801, 0.1333, 0.0401], ["Ge", 0.1255, 0.887, 0.0349], ["Ge", 0.3714, 0.6336, 0.0383], ["Ge", 0.6417, 0.3877, 0.0354], ["Ge", 0.8786, 0.1298, 0.0355], ["Ge", 0.6202, 0.871, 0.0379], ["Ge", 0.8876, 0.6289, 0.0329], ["Ge", 0.0011, 0.2508, 0.9931], ["Ge", 0.272, 0.0032, 0.001], ["Ge", 0.9799, 0.7917, 0.9954], ["Ge", 0.2639, 0.4966, 0.0013], ["Ge", 0.5139, 0.2516, 0.0035], ["Ge", 0.7425, 0.0023, 0.0031], ["Ge", 0.4663, 0.7798, 0.0005], ["Ge", 0.7949, 0.4777, 0.9955], ["Nb", 0.4344, 0.9132, 0.8838], ["Nb", 0.3468, 0.3955, 0.4423], ["O", 0.8484, 0.1208, 0.5462], ["O", 0.2166, 0.0217, 0.6851], ["O", 0.3578, 0.0624, 0.7999], ["O", 0.1101, 0.0118, 0.9036], ["Nb", 0.5251, 0.9768, 0.8008], ["Nb", 0.9172, 0.6089, 0.816], ["O", 0.0913, 0.2281, 0.8827], ["Hf", 0.8421, 0.4691, 0.9], ["Nb", 0.6338, 0.6343, 0.95], ["O", 0.0148, 0.4801, 0.9198], ["Nb", 0.9836, 0.1152, 0.7722], ["Hf", 0.1149, 0.6315, 0.4384], ["O", 0.644, 0.1714, 0.8999], ["O", 0.2106, 0.2813, 0.6916], ["O", 0.0212, 0.4766, 0.8061], ["O", 0.95, 0.9914, 0.4086], ["O", 0.1904, 0.9788, 0.581], ["O", 0.491, 0.0401, 0.8537], ["O", 0.0456, 0.1058, 0.4967], ["O", 0.7762, 0.5591, 0.7945], ["Nb", 0.1163, 0.8661, 0.8824], ["Nb", 0.6394, 0.0989, 0.4473], ["Nb", 0.1613, 0.0689, 0.5357], ["O", 0.588, 0.0918, 0.768], ["O", 0.2663, 0.3058, 0.83], ["O", 0.0398, 0.5064, 0.4114], ["Nb", 0.2018, 0.1625, 0.92], ["O", 0.5437, 0.029, 0.4121], ["O", 0.1164, 0.8248, 0.6415], ["O", 0.0846, 0.1854, 0.5626], ["O", 0.6446, 0.6035, 0.9965], ["O", 0.507, 0.2341, 0.8196], ["O", 0.8137, 0.7605, 0.8327], ["O", 0.9915, 0.7482, 0.4259], ["O", 0.8849, 0.0982, 0.8627], ["O", 0.8703, 0.9052, 0.9886], ["Nb", 0.6835, 0.2225, 0.7803], ["O", 0.0465, 0.2267, 0.8021], ["Nb", 0.5925, 0.1013, 0.9402], ["O", 0.3796, 0.8778, 0.3856], ["O", 0.1266, 0.8793, 0.8342], ["O", 0.4457, 0.3275, 0.8823], ["O", 0.93, 0.3515, 0.8602], ["Nb", 0.6781, 0.742, 0.8641], ["Hf", 0.4177, 0.3973, 0.9332], ["O", 0.164, 0.4659, 0.8643], ["O", 0.3232, 0.7885, 0.6882], ["O", 0.5056, 0.8518, 0.7714], ["O", 0.3056, 0.1172, 0.8821], ["Hf", 0.3455, 0.4544, 0.8531], ["O", 0.7045, 0.9851, 0.9554], ["O", 0.5765, 0.238, 0.4617], ["O", 0.7897, 0.0296, 0.4689], ["Nb", 0.9359, 0.1795, 0.9029], ["O", 0.3634, 0.888, 0.9869], ["O", 0.7203, 0.6283, 0.8943], ["O", 0.2352, 0.704, 0.4093], ["O", 0.6358, 0.3788, 0.7684], ["O", 0.1191, 0.0063, 0.7716], ["O", 0.945, 0.8621, 0.8845], ["O", 0.7828, 0.5168, 0.9501], ["O", 0.1881, 0.9017, 0.5101], ["O", 0.7467, 0.8113, 0.4125], ["O", 0.1038, 0.8194, 0.7291], ["O", 0.7117, 0.4261, 0.8673], ["O", 0.0457, 0.2064, 0.9497], ["O", 0.0085, 0.7275, 0.7916], ["Nb", 0.1228, 0.8437, 0.7802], ["O", 0.5845, 0.6778, 0.8256], ["O", 0.4995, 0.733, 0.9576], ["O", 0.8693, 0.3642, 0.3866], ["Hf", 0.8377, 0.9437, 0.8424], ["O", 0.1303, 0.6962, 0.8959], ["O", 0.9942, 0.7945, 0.9483], ["O", 0.5164, 0.4498, 0.829], ["O", 0.941, 0.9825, 0.61], ["Nb", 0.9023, 0.0401, 0.5099], ["O", 0.7357, 0.8892, 0.8871], ["Nb", 0.8514, 0.8814, 0.9315], ["O", 0.8991, 0.3638, 0.9865], ["Nb", 0.1902, 0.8568, 0.6877], ["Hf", 0.6121, 0.2943, 0.8618], ["O", 0.4657, 0.466, 0.4142], ["Nb", 0.0671, 0.3518, 0.838], ["Nb", 0.1567, 0.549, 0.9136], ["O", 0.3833, 0.4087, 0.9859], ["O", 0.2413, 0.5052, 0.4541], ["O", 0.2809, 0.2899, 0.4101], ["O", 0.0158, 0.1407, 0.7228], ["O", 0.2877, 0.8613, 0.8939], ["O", 0.5014, 0.6041, 0.7681], ["O", 0.0613, 0.7537, 0.567], ["O", 0.4763, 0.0005, 0.9262], ["O", 0.828, 0.1911, 0.7599], ["O", 0.6209, 0.6248, 0.3877], ["Nb", 0.466, 0.1788, 0.5031], ["O", 0.4987, 0.2448, 0.9547], ["O", 0.0531, 0.1737, 0.6386], ["Nb", 0.0666, 0.8023, 0.5181], ["O", 0.2046, 0.5603, 0.9621], ["O", 0.8359, 0.2948, 0.9175], ["O", 0.2559, 0.3128, 0.9284], ["O", 0.5411, 0.0373, 0.4851], ["O", 0.3417, 0.6066, 0.8256], ["O", 0.542, 0.2213, 0.5391], ["Nb", 0.6074, 0.5232, 0.7954], ["Nb", 0.0685, 0.8873, 0.5983], ["O", 0.2714, 0.7765, 0.7783], ["O", 0.7285, 0.2235, 0.8255], ["O", 0.5554, 0.5014, 0.9306], ["O", 0.7491, 0.7624, 0.9467], ["O", 0.0921, 0.6715, 0.4905], ["O", 0.2498, 0.0792, 0.961], ["O", 0.0021, 0.9549, 0.5449], ["O", 0.8912, 0.046, 0.9298], ["O", 0.9062, 0.9901, 0.7948], ["O", 0.1276, 0.1276, 0.3851], ["O", 0.5303, 0.7837, 0.8884], ["O", 0.9216, 0.5825, 0.8624], ["O", 0.9276, 0.8608, 0.4913], ["O", 0.6712, 0.9433, 0.8214], ["Hf", 0.8839, 0.8708, 0.4381], ["O", 0.3788, 0.3188, 0.4834], ["Nb", 0.4168, 0.7233, 0.7995], ["O", 0.7301, 0.1762, 0.4097], ["Nb", 0.9566, 0.1568, 0.5973], ["Nb", 0.3673, 0.1675, 0.8358], ["O", 0.3051, 0.1229, 0.521], ["O", 0.8533, 0.2608, 0.6051], ["Nb", 0.1222, 0.1627, 0.6846], ["O", 0.6201, 0.129, 0.9931], ["O", 0.3333, 0.5223, 0.9021], ["O", 0.4212, 0.8507, 0.8319]]}, "structure_after_r2scan": {"lattice_angstrom": [[11.361, 0.0, 0.0], [0.0, 11.361, 0.0], [0.0, 0.0, 38.047]], "sites_fractional": [["Ge", 0.024, 0.0233, 0.3699], ["Ge", 0.2246, 0.2313, 0.369], ["Ge", 0.9739, 0.4685, 0.3723], ["Ge", 0.277, 0.7737, 0.3719], ["Ge", 0.4827, 0.9814, 0.3722], ["Ge", 0.773, 0.2564, 0.3731], ["Ge", 0.5224, 0.5169, 0.374], ["Ge", 0.7183, 0.7342, 0.3736], ["Ge", 0.1178, 0.3742, 0.334], ["Ge", 0.376, 0.1257, 0.3364], ["Ge", 0.1289, 0.8744, 0.3362], ["Ge", 0.3779, 0.6236, 0.3371], ["Ge", 0.6275, 0.3701, 0.3384], ["Ge", 0.8781, 0.1241, 0.3342], ["Ge", 0.6207, 0.8735, 0.3349], ["Ge", 0.8718, 0.626, 0.3399], ["Ge", 0.9987, 0.2485, 0.2965], ["Ge", 0.2511, 0.0004, 0.2984], ["Ge", 0.9986, 0.7482, 0.3002], ["Ge", 0.2501, 0.5005, 0.2992], ["Ge", 0.501, 0.2511, 0.2994], ["Ge", 0.7493, 0.9985, 0.2986], ["Ge", 0.4981, 0.7477, 0.2978], ["Ge", 0.7501, 0.5003, 0.3], ["Ge", 0.125, 0.125, 0.2613], ["Ge", 0.375, 0.375, 0.2613], ["Ge", 0.125, 0.625, 0.2613], ["Ge", 0.375, 0.875, 0.2613], ["Ge", 0.625, 0.125, 0.2613], ["Ge", 0.875, 0.375, 0.2613], ["Ge", 0.625, 0.625, 0.2613], ["Ge", 0.875, 0.875, 0.2613], ["Ge", 0.0, 0.0, 0.2239], ["Ge", 0.25, 0.25, 0.2239], ["Ge", 0.0, 0.5, 0.2239], ["Ge", 0.25, 0.75, 0.2239], ["Ge", 0.5, 0.0, 0.2239], ["Ge", 0.75, 0.25, 0.2239], ["Ge", 0.5, 0.5, 0.2239], ["Ge", 0.75, 0.75, 0.2239], ["Ge", 0.125, 0.375, 0.1866], ["Ge", 0.375, 0.125, 0.1866], ["Ge", 0.125, 0.875, 0.1866], ["Ge", 0.375, 0.625, 0.1866], ["Ge", 0.625, 0.375, 0.1866], ["Ge", 0.875, 0.125, 0.1866], ["Ge", 0.625, 0.875, 0.1866], ["Ge", 0.875, 0.625, 0.1866], ["Ge", 0.0, 0.25, 0.1493], ["Ge", 0.25, 0.0, 0.1493], ["Ge", 0.0, 0.75, 0.1493], ["Ge", 0.25, 0.5, 0.1493], ["Ge", 0.5, 0.25, 0.1493], ["Ge", 0.75, 0.0, 0.1493], ["Ge", 0.5, 0.75, 0.1493], ["Ge", 0.75, 0.5, 0.1493], ["Ge", 0.125, 0.125, 0.112], ["Ge", 0.375, 0.375, 0.112], ["Ge", 0.125, 0.625, 0.112], ["Ge", 0.375, 0.875, 0.112], ["Ge", 0.625, 0.125, 0.112], ["Ge", 0.875, 0.375, 0.112], ["Ge", 0.625, 0.625, 0.112], ["Ge", 0.875, 0.875, 0.112], ["Ge", 0.9968, 0.0023, 0.0742], ["Ge", 0.2476, 0.2522, 0.0757], ["Ge", 0.0034, 0.4994, 0.0727], ["Ge", 0.2437, 0.7536, 0.0746], ["Ge", 0.5011, 0.9999, 0.076], ["Ge", 0.7511, 0.2504, 0.074], ["Ge", 0.5026, 0.5014, 0.0737], ["Ge", 0.752, 0.7451, 0.0734], ["Ge", 0.1234, 0.3639, 0.0353], ["Ge", 0.3774, 0.1313, 0.0412], ["Ge", 0.1218, 0.8827, 0.0359], ["Ge", 0.37, 0.6285, 0.0391], ["Ge", 0.6356, 0.3818, 0.0361], ["Ge", 0.8743, 0.1253, 0.0358], ["Ge", 0.6172, 0.8686, 0.0391], ["Ge", 0.8826, 0.6267, 0.0337], ["Ge", 0.9924, 0.2487, 0.9947], ["Ge", 0.2686, 0.999, 0.0042], ["Ge", 0.9748, 0.7885, 0.9973], ["Ge", 0.264, 0.4852, 0.0041], ["Ge", 0.5066, 0.2488, 0.0045], ["Ge", 0.7363, 0.9991, 0.0047], ["Ge", 0.4636, 0.777, 0.0032], ["Ge", 0.7851, 0.4768, 0.9984], ["Nb", 0.4252, 0.9006, 0.8864], ["Nb", 0.3486, 0.3912, 0.4419], ["O", 0.8566, 0.1197, 0.5474], ["O", 0.199, 0.9978, 0.6871], ["O", 0.3454, 0.0429, 0.8021], ["O", 0.1042, 0.9967, 0.9082], ["Nb", 0.5149, 0.9611, 0.803], ["Nb", 0.9066, 0.5934, 0.8187], ["O", 0.0818, 0.2113, 0.8842], ["Hf", 0.831, 0.4576, 0.9035], ["Nb", 0.6234, 0.6286, 0.9516], ["O", 0.0055, 0.4691, 0.9231], ["Nb", 0.9757, 0.0996, 0.7736], ["Hf", 0.1153, 0.626, 0.4393], ["O", 0.6351, 0.1612, 0.9009], ["O", 0.2108, 0.2576, 0.6939], ["O", 0.0064, 0.4575, 0.8099], ["O", 0.9605, 0.9773, 0.4093], ["O", 0.1798, 0.9624, 0.5857], ["O", 0.4803, 0.0269, 0.8552], ["O", 0.0517, 0.0933, 0.4989], ["O", 0.7628, 0.5464, 0.7979], ["Nb", 0.1066, 0.8531, 0.886], ["Nb", 0.6433, 0.0973, 0.4472], ["Nb", 0.1641, 0.0541, 0.5385], ["O", 0.5729, 0.0783, 0.7705], ["O", 0.2509, 0.2899, 0.8322], ["O", 0.0511, 0.5006, 0.4106], ["Nb", 0.1923, 0.1509, 0.9227], ["O", 0.5425, 0.0337, 0.4123], ["O", 0.0832, 0.8125, 0.6442], ["O", 0.0907, 0.173, 0.5648], ["O", 0.6368, 0.6003, 0.9982], ["O", 0.4872, 0.2228, 0.8212], ["O", 0.8037, 0.7469, 0.8354], ["O", 0.9789, 0.7316, 0.4301], ["O", 0.8705, 0.0878, 0.8645], ["O", 0.8643, 0.9007, 0.9902], ["Nb", 0.6707, 0.2084, 0.7807], ["O", 0.032, 0.2108, 0.8048], ["Nb", 0.585, 0.0936, 0.9416], ["O", 0.3779, 0.8796, 0.3881], ["O", 0.1162, 0.8705, 0.8381], ["O", 0.4355, 0.3169, 0.8849], ["O", 0.9204, 0.3336, 0.8651], ["Nb", 0.6679, 0.7299, 0.8655], ["Hf", 0.405, 0.3893, 0.9351], ["O", 0.1522, 0.4506, 0.8669], ["O", 0.2888, 0.7585, 0.6905], ["O", 0.4955, 0.8348, 0.7739], ["O", 0.2973, 0.1059, 0.885], ["Hf", 0.3345, 0.4383, 0.8543], ["O", 0.6964, 0.9768, 0.9576], ["O", 0.5825, 0.2337, 0.4638], ["O", 0.7939, 0.0264, 0.47], ["Nb", 0.9228, 0.1741, 0.9044], ["O", 0.3628, 0.8868, 0.9902], ["O", 0.7079, 0.6167, 0.8963], ["O", 0.2255, 0.7146, 0.4112], ["O", 0.6257, 0.3659, 0.77], ["O", 0.1151, 0.9972, 0.7746], ["O", 0.935, 0.8522, 0.8868], ["O", 0.7726, 0.5097, 0.9524], ["O", 0.1858, 0.8873, 0.5154], ["O", 0.7437, 0.8157, 0.4124], ["O", 0.0808, 0.808, 0.7334], ["O", 0.7015, 0.4092, 0.8716], ["O", 0.0351, 0.1989, 0.9512], ["O", 0.0016, 0.711, 0.7969], ["Nb", 0.1084, 0.8342, 0.7832], ["O", 0.5713, 0.6634, 0.8277], ["O", 0.4924, 0.7294, 0.96], ["O", 0.8695, 0.3666, 0.3888], ["Hf", 0.8298, 0.9322, 0.8444], ["O", 0.1211, 0.6828, 0.8993], ["O", 0.9884, 0.7894, 0.9502], ["O", 0.5097, 0.4367, 0.8314], ["O", 0.9269, 0.9813, 0.6105], ["Nb", 0.9053, 0.0331, 0.5109], ["O", 0.7255, 0.8785, 0.8886], ["Nb", 0.8428, 0.8742, 0.9335], ["O", 0.8939, 0.3652, 0.9907], ["Nb", 0.1608, 0.8358, 0.6895], ["Hf", 0.5988, 0.2825, 0.8631], ["O", 0.4708, 0.4589, 0.415], ["Nb", 0.0571, 0.3335, 0.8411], ["Nb", 0.1487, 0.5341, 0.9155], ["O", 0.3814, 0.3915, 0.9893], ["O", 0.2485, 0.5055, 0.4546], ["O", 0.2777, 0.2931, 0.4092], ["O", 0.0091, 0.1287, 0.725], ["O", 0.28, 0.8493, 0.8973], ["O", 0.4864, 0.5902, 0.7702], ["O", 0.0463, 0.7419, 0.5685], ["O", 0.4696, 0.9903, 0.928], ["O", 0.816, 0.1702, 0.7625], ["O", 0.6222, 0.6236, 0.3897], ["Nb", 0.4654, 0.1689, 0.5033], ["O", 0.4901, 0.2357, 0.9559], ["O", 0.0491, 0.1631, 0.6403], ["Nb", 0.0599, 0.789, 0.52], ["O", 0.2106, 0.5405, 0.9628], ["O", 0.8237, 0.285, 0.9225], ["O", 0.2431, 0.3043, 0.9301], ["O", 0.545, 0.0319, 0.4855], ["O", 0.33, 0.5895, 0.8266], ["O", 0.5386, 0.2127, 0.5398], ["Nb", 0.5954, 0.5099, 0.7964], ["Nb", 0.0498, 0.8776, 0.5994], ["O", 0.2568, 0.7673, 0.7818], ["O", 0.7115, 0.2106, 0.8263], ["O", 0.5416, 0.4939, 0.9346], ["O", 0.7435, 0.7535, 0.9484], ["O", 0.0912, 0.6616, 0.4924], ["O", 0.2443, 0.0753, 0.9641], ["O", 0.9962, 0.9448, 0.5473], ["O", 0.8812, 0.039, 0.931], ["O", 0.9051, 0.9686, 0.7965], ["O", 0.1272, 0.126, 0.3865], ["O", 0.5221, 0.7721, 0.8913], ["O", 0.9097, 0.5689, 0.8652], ["O", 0.9275, 0.8563, 0.4926], ["O", 0.6619, 0.9301, 0.8234], ["Hf", 0.882, 0.8653, 0.4387], ["O", 0.3766, 0.3047, 0.4821], ["Nb", 0.4037, 0.7094, 0.8017], ["O", 0.7354, 0.1764, 0.4111], ["Nb", 0.9542, 0.151, 0.5974], ["Nb", 0.3528, 0.1504, 0.8373], ["O", 0.3074, 0.1078, 0.5239], ["O", 0.8578, 0.2605, 0.6067], ["Nb", 0.1154, 0.1452, 0.6857], ["O", 0.6168, 0.126, 0.9939], ["O", 0.3252, 0.5111, 0.902], ["O", 0.4108, 0.8343, 0.8348]]}, "definitions": "The barrier for holes is the channel's valence edge less the insulator's, and that for electrons is the insulator's conduction edge less the channel's. By our own rule, the glass's valence edge passes over one filled level for every 20 anions, which in oxides usually puts it 0.2 to 0.7 eV under the highest, and with nitrogen can put it further. Its conduction edge passes over up to as many empty levels that are spread over fewer than ten atoms.", "run_times": ["r²SCAN and HSE06 on the channel's crystal in our DFT code (8 atoms): 44 s on 16 vCPUs (Intel Xeon).", "melt, quench and vibrations of the glass with PET-MAD, 6 runs (102 atoms): 2,470 to 2,648 s each on 4 vCPUs (AMD EPYC).", "r²SCAN relaxation of the glass in our DFT code, 6 runs (102 atoms): 309 to 752 s each on 16 vCPUs (AMD EPYC, Intel Xeon).", "levels of the glass in our DFT code, once with HSE06 and twice with dielectric-dependent PBE0, 6 runs (102 atoms): 361 to 757 s each on 16 vCPUs (AMD EPYC, Intel Xeon).", "melt and quench of the insulator on the channel with PET-MAD, 10 runs (223 atoms): 582 to 1,349 s each on 16 vCPUs (AMD EPYC, Intel Xeon).", "r²SCAN relaxation of the stack in our DFT code, 10 runs (223 atoms): 328 to 590 s each on 16 vCPUs (AMD EPYC, Intel Xeon)."]}